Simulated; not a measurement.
{"formula": "LaIr2In5", "space_group": "Immm", "property": "relaxed structure and formation energy", "method": {"name": "r²SCAN", "program": "dft", "known_error": "On alloys and other crystals with few anions or none in our tests, it missed measured formation enthalpies by 0.05 eV per atom and volumes by 1.5% on average. Its competing phases and elements may have used any of our builds. Put on one zero, their energies agreed within 0.13 meV per atom in nine of ten, but about one magnetic run in fifty ended in another state."}, "notes": ["A learned potential took the relaxation's first steps, and DFT finished it. No distortion of lower symmetry was looked for, except any that an order of spins or orbitals brings, so the crystal may be unstable against one.", "The values with spin–orbit coupling rest on a further run, with no atom moved. All the others leave it out.", "The hull is built from a list of measured and predicted phases of these elements, in the same method. Most of those were relaxed by a learned potential and then loosely by DFT, which in a few left the potential's cell as it was.", "In our tests the cohesive energies of 22 transition metals missed by 0.4 eV per atom on average, and a compound carries its elements' errors in proportion.", "The states at the Fermi level are averaged over about 0.1 eV.", "A label such as In1 counts that element's sites, in the structure's order.", "The formation energy is relative to double hcp La, fcc Ir and tetragonal In.", "Our list of phases has no other structure of this formula, so none was compared."], "values": {"formation_energy_eV_per_atom": -0.459, "energy_above_hull_meV_per_atom": 42, "cohesive_energy_eV_per_atom": 4.23, "band_gap_eV": 0.0, "states_at_fermi_level_per_eV_per_atom": 0.45, "unenhanced_sommerfeld_coefficient_mJ_per_K2_per_mol_of_atoms": 1.07, "density_g_per_cm3": 10.07, "volume_Å3_per_atom": 22.62, "magnetic_order": "none", "formation_energy_with_spin_orbit_eV_per_atom": -0.452, "band_gap_with_spin_orbit_eV": 0.0, "states_at_fermi_level_with_spin_orbit_per_eV_per_atom": 0.44, "dimensions_of_bonding": 3, "is_polar": false, "nearest_neighbours_Å": {"Ir–In": 2.64, "La–Ir": 3.31}, "neighbours": {"La": "4 Ir at 3.31 Å and 8 In at 3.68 Å", "Ir": "7 In (1 at 2.64, 2 at 2.69 and 4 at 2.84 Å) and 2 La at 3.31 Å", "In1": "2 Ir at 2.64 Å (180° apart) and 8 In at 3.10 Å", "In2": "3 Ir (1 at 2.69 and 2 at 2.84 Å), 6 In at 3.04 to 3.23 Å and 2 La at 3.68 Å"}, "lowest_mixture_of_other_formulas": [{"formula": "La5Ir6In11", "space_group": "Cmmm", "share_of_atoms": 0.344, "formation_energy_eV_per_atom": -0.68, "structure_is_by_analogy": true}, {"formula": "IrIn2", "space_group": "Fm-3m", "share_of_atoms": 0.328, "formation_energy_eV_per_atom": -0.282, "structure_is_from": "Alexandria"}, {"formula": "LaIrIn5", "space_group": "P4/mmm", "share_of_atoms": 0.328, "formation_energy_eV_per_atom": -0.533, "structure_is_from": "the Materials Project"}], "energy_above_that_mixture_meV_per_atom": 42}, "structure": {"cell": {"a": 4.252, "b": 8.216, "c": 10.358}, "sites": [["La", "2a", 0, 0, 0], ["Ir", "4j", 0.5, 0, 0.2446], ["In", "2d", 0.5, 0, 0.5], ["In", "8l", 0, 0.192, 0.3443]], "relaxed_in": "r²SCAN", "before_relaxation": {"source": "a calculated one from the Alexandria database", "space_group": "Immm", "cell": {"a": 4.193, "b": 8.439, "c": 10.382}, "sites": [["La", "2a", 0, 0, 0], ["Ir", "4j", 0.5, 0, 0.2402], ["In", "2d", 0.5, 0, 0.5], ["In", "8l", 0, 0.1935, 0.3454]]}}, "notes_on_the_results": {"notes": ["No lower state came from starting with parallel or opposed spins."]}, "run_times": {"relaxation_and_ground_state": ["The learned potential PET-MAD, first guess at the structure, which DFT may not use (8 atoms): 13 s on 4 vCPUs (AMD EPYC).", "r²SCAN single point, 7 runs (8 atoms): from 10 s (192 k-points, light settings) to 21 s (540 k-points) on 4 vCPUs (AMD EPYC), summing to 1.9 min.", "r²SCAN single point, 4 runs (16 atoms, 96 k-points, spin-polarised, light settings): 7 to 13 s each on 16 vCPUs (AMD EPYC), summing to 42 s.", "r²SCAN relaxation (8 atoms, 288 k-points, 6 steps): 11 s on 16 vCPUs (AMD EPYC).", "r²SCAN single point with band energies (8 atoms, 288 k-points, bands at 192 k-points): 10 s on 16 vCPUs (AMD EPYC).", "r²SCAN single point with density of states (8 atoms, 135 k-points, 1,080-point k-mesh for the density of states): 10 s on 16 vCPUs (AMD EPYC).", "r²SCAN+SOC single point with density of states (8 atoms, 135 k-points, 1,080-point k-mesh for the density of states): 31 s on 16 vCPUs (AMD EPYC).", "Together these used 36 vCPU-minutes."]}}